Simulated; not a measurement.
{"series": "A molecule breaks one of a surface atom's bonds (the etchant: HF; the surface: β-Si₃N₄(0001) with 6.0 NH₂ and 6.0 NH per nm²; the site: 1; the bond: to *NH (a back bond); the atom's end groups: F; the atom's bonds to the solid: 3; the reacting element: Sn)", "what_changes": "the proton's relay", "about": "These values are gathered from the members' own records, and the series may have further members that aren't given here. A pair of members is compared in the methods that have both. The methods disagree on it if two put it in opposite orders, each by more than any stated margin, and it's otherwise too close to tell if one is within that margin. Signs are counted likewise. A percentage is null where the mean size is within the margin. Agreement between methods doesn't show that they're right.", "quantities": [{"quantity": "the barrier from the lowest earlier minimum on the surface to the saddle, in eV", "methods_and_checks": [{"for": ["H₂O"], "about": "Plane-wave PAW DFT on slabs in VASP 6.6.1, with no zero-point terms. A learned potential proposed the structures, r²SCAN+rVV10 converged them, and any other method is a single point on those. Where 17 saddles from the same search were set against experiments, mostly for small molecules on silicon and metals, r²SCAN+rVV10's energy from the gas was off by 0.38 eV on average (70% of their mean size), and too low in 16. Against seven measured activation energies of eliminations from silanes, halodisilanes and germanes in the gas, r²SCAN+rVV10 with zero-point terms was off by 0.18 eV on average (8%), and missed our mark on the changes between like reactions (0.28 eV off, or about 100% of their mean size). On those molecules ωB97M-V (7%) and CCSD(T) (5%) met our marks. The highest step of one atom's removal didn't predict the measured activation energies of eight whole etches of Si and SiO₂, and missed our mark. Three of those, all by halogens or their atoms, had a stage for which no path to a stable product was found, and the other five were off by 0.8 eV on average (about 80%). These checks, and any counts of repeated searches, are from calculations in our DFT code, another code. The quickest 26 of 28 steps that were searched afresh in both codes had the same sort of outcome, though in one a search found only a part of the path. Their r²SCAN+rVV10 barriers and other energies differed by a mean 0.018 eV (under 2%), and by at most 0.05 eV but for two reaction energies (0.13 and 0.28 eV), whose searches probably found different products. The other 2 weren't compared. RPBE has no dispersion term, so can put a state that dispersion binds, as it does a large adsorbed molecule, far too high. The methods' agreement is therefore also counted without it."}, {"for": ["none"], "about": "Plane-wave PAW DFT on slabs in VASP 6.6.1, with no zero-point terms. A learned potential proposed the structures, r²SCAN+rVV10 converged them, and any other method is a single point on those. Where 17 saddles from the same search were set against experiments, mostly for small molecules on silicon and metals, r²SCAN+rVV10's energy from the gas was off by 0.38 eV on average (70% of their mean size), and too low in 16. Against seven measured activation energies of eliminations from silanes, halodisilanes and germanes in the gas, r²SCAN+rVV10 with zero-point terms was off by 0.18 eV on average (8%), and missed our mark on the changes between like reactions (0.28 eV off, or about 100% of their mean size). On those molecules ωB97M-V (7%) and CCSD(T) (5%) met our marks. The highest step of one atom's removal didn't predict the measured activation energies of eight whole etches of Si and SiO₂, and missed our mark. Three of those, all by halogens or their atoms, had a stage for which no path to a stable product was found, and the other five were off by 0.8 eV on average (about 80%). These checks, and any counts of repeated searches, are from calculations in our DFT code, another code. The quickest 26 of 28 steps that were searched afresh in both codes had the same sort of outcome, though in one a search found only a part of the path. Their r²SCAN+rVV10 barriers and other energies differed by a mean 0.018 eV (under 2%), and by at most 0.05 eV but for two reaction energies (0.13 and 0.28 eV), whose searches probably found different products. The other 2 weren't compared. RPBE has no dispersion term, so can put a state that dispersion binds, as it does a large adsorbed molecule, far too high. The methods' agreement is therefore also counted without it. A value “on a cluster” is a hybrid's on the slab, corrected to the named method on a cluster that is cut from it, and so isn't independent of that hybrid's."}], "members": [{"member": "H₂O", "note": "Its own record lists a doubt. The bond may stay as a dative one, so this is an addition across it. A proton is held on the way by the surface's own N, so the surface helps this path as a base or a relay would. The relay gives its proton to a neighbouring NH₂, which delivers it without the relay. In r²SCAN+rVV10 nearly all of the barrier is the molecules' move from the adsorbed complex to the path's start, which wasn't followed. ", "r²SCAN+rVV10": 0.33, "HSE06-D3(BJ)": 0.49, "rev-vdW-DF2": 0.39, "RPBE": 0.55}, {"member": "none", "note": "Its own record lists a doubt. Its saddle is very loose, or another motion's. The bond may stay as a dative one, so this is an addition across it.", "r²SCAN+rVV10": 0.67, "CCSD(T) on a cluster": 0.83, "HSE06-D3(BJ)": 0.73, "rev-vdW-DF2": 0.71, "RPBE": 0.81, "ωB97M-V on a cluster": 0.79}], "agreement": {"margin": 0.03, "all methods but RPBE and CCSD(T) on a cluster and ωB97M-V on a cluster": {"on_each_member's_sign": {"agree": 2, "disagree": 0}, "on_each_pair's_order": {"agree": 1, "disagree": 0}}, "all methods": {"on_each_member's_sign": {"agree": 2, "disagree": 0}, "on_each_pair's_order": {"agree": 1, "disagree": 0}}, "HSE06-D3(BJ) against r²SCAN+rVV10": {"on_each_member's_sign": {"agree": 2, "disagree": 0}, "on_each_pair's_order": {"agree": 1, "disagree": 0}, "mean_difference": 0.11, "mean_absolute_difference_as_percent_of_the_mean_size": 22.0, "mean_absolute_difference_in_changes_between_members_as_percent_of_their_mean_size": 29.4}, "rev-vdW-DF2 against r²SCAN+rVV10": {"on_each_member's_sign": {"agree": 2, "disagree": 0}, "on_each_pair's_order": {"agree": 1, "disagree": 0}, "mean_difference": 0.05, "mean_absolute_difference_as_percent_of_the_mean_size": 10.0, "mean_absolute_difference_in_changes_between_members_as_percent_of_their_mean_size": 5.9}, "RPBE against r²SCAN+rVV10": {"on_each_member's_sign": {"agree": 2, "disagree": 0}, "on_each_pair's_order": {"agree": 1, "disagree": 0}, "mean_difference": 0.18, "mean_absolute_difference_as_percent_of_the_mean_size": 36.0, "mean_absolute_difference_in_changes_between_members_as_percent_of_their_mean_size": 23.5}}}, {"quantity": "the largest rise on the whole way from the reactants to the products, any desorption included, in eV", "methods_and_checks": [{"for": ["H₂O"], "about": "Plane-wave PAW DFT on slabs in VASP 6.6.1, with no zero-point terms. A learned potential proposed the structures, r²SCAN+rVV10 converged them, and any other method is a single point on those. Where 17 saddles from the same search were set against experiments, mostly for small molecules on silicon and metals, r²SCAN+rVV10's energy from the gas was off by 0.38 eV on average (70% of their mean size), and too low in 16. Against seven measured activation energies of eliminations from silanes, halodisilanes and germanes in the gas, r²SCAN+rVV10 with zero-point terms was off by 0.18 eV on average (8%), and missed our mark on the changes between like reactions (0.28 eV off, or about 100% of their mean size). On those molecules ωB97M-V (7%) and CCSD(T) (5%) met our marks. The highest step of one atom's removal didn't predict the measured activation energies of eight whole etches of Si and SiO₂, and missed our mark. Three of those, all by halogens or their atoms, had a stage for which no path to a stable product was found, and the other five were off by 0.8 eV on average (about 80%). These checks, and any counts of repeated searches, are from calculations in our DFT code, another code. The quickest 26 of 28 steps that were searched afresh in both codes had the same sort of outcome, though in one a search found only a part of the path. Their r²SCAN+rVV10 barriers and other energies differed by a mean 0.018 eV (under 2%), and by at most 0.05 eV but for two reaction energies (0.13 and 0.28 eV), whose searches probably found different products. The other 2 weren't compared. RPBE has no dispersion term, so can put a state that dispersion binds, as it does a large adsorbed molecule, far too high. The methods' agreement is therefore also counted without it."}, {"for": ["none"], "about": "Plane-wave PAW DFT on slabs in VASP 6.6.1, with no zero-point terms. A learned potential proposed the structures, r²SCAN+rVV10 converged them, and any other method is a single point on those. Where 17 saddles from the same search were set against experiments, mostly for small molecules on silicon and metals, r²SCAN+rVV10's energy from the gas was off by 0.38 eV on average (70% of their mean size), and too low in 16. Against seven measured activation energies of eliminations from silanes, halodisilanes and germanes in the gas, r²SCAN+rVV10 with zero-point terms was off by 0.18 eV on average (8%), and missed our mark on the changes between like reactions (0.28 eV off, or about 100% of their mean size). On those molecules ωB97M-V (7%) and CCSD(T) (5%) met our marks. The highest step of one atom's removal didn't predict the measured activation energies of eight whole etches of Si and SiO₂, and missed our mark. Three of those, all by halogens or their atoms, had a stage for which no path to a stable product was found, and the other five were off by 0.8 eV on average (about 80%). These checks, and any counts of repeated searches, are from calculations in our DFT code, another code. The quickest 26 of 28 steps that were searched afresh in both codes had the same sort of outcome, though in one a search found only a part of the path. Their r²SCAN+rVV10 barriers and other energies differed by a mean 0.018 eV (under 2%), and by at most 0.05 eV but for two reaction energies (0.13 and 0.28 eV), whose searches probably found different products. The other 2 weren't compared. RPBE has no dispersion term, so can put a state that dispersion binds, as it does a large adsorbed molecule, far too high. The methods' agreement is therefore also counted without it. A value “on a cluster” is a hybrid's on the slab, corrected to the named method on a cluster that is cut from it, and so isn't independent of that hybrid's."}], "members": [{"member": "H₂O", "note": "Its own record lists a doubt. The bond may stay as a dative one, so this is an addition across it. It includes the relay's own desorption. A proton is held on the way by the surface's own N, so the surface helps this path as a base or a relay would. The relay gives its proton to a neighbouring NH₂, which delivers it without the relay. In r²SCAN+rVV10 nearly all of the barrier is the molecules' move from the adsorbed complex to the path's start, which wasn't followed. ", "r²SCAN+rVV10": 0.49, "HSE06-D3(BJ)": 0.49, "rev-vdW-DF2": 0.46, "RPBE": 0.55}, {"member": "none", "note": "Its own record lists a doubt. Its saddle is very loose, or another motion's. The bond may stay as a dative one, so this is an addition across it.", "r²SCAN+rVV10": 0.67, "CCSD(T) on a cluster": 0.83, "HSE06-D3(BJ)": 0.73, "rev-vdW-DF2": 0.71, "RPBE": 0.81, "ωB97M-V on a cluster": 0.79}], "agreement": {"margin": 0.03, "all methods but RPBE and CCSD(T) on a cluster and ωB97M-V on a cluster": {"on_each_member's_sign": {"agree": 2, "disagree": 0}, "on_each_pair's_order": {"agree": 1, "disagree": 0}}, "all methods": {"on_each_member's_sign": {"agree": 2, "disagree": 0}, "on_each_pair's_order": {"agree": 1, "disagree": 0}}, "HSE06-D3(BJ) against r²SCAN+rVV10": {"on_each_member's_sign": {"agree": 2, "disagree": 0}, "on_each_pair's_order": {"agree": 1, "disagree": 0}, "mean_difference": 0.03, "mean_absolute_difference_as_percent_of_the_mean_size": 5.2, "mean_absolute_difference_in_changes_between_members_as_percent_of_their_mean_size": 33.3}, "rev-vdW-DF2 against r²SCAN+rVV10": {"on_each_member's_sign": {"agree": 2, "disagree": 0}, "on_each_pair's_order": {"agree": 1, "disagree": 0}, "mean_difference": 0.005, "mean_absolute_difference_as_percent_of_the_mean_size": 6.0, "mean_absolute_difference_in_changes_between_members_as_percent_of_their_mean_size": 38.9}, "RPBE against r²SCAN+rVV10": {"on_each_member's_sign": {"agree": 2, "disagree": 0}, "on_each_pair's_order": {"agree": 1, "disagree": 0}, "mean_difference": 0.1, "mean_absolute_difference_as_percent_of_the_mean_size": 17.2, "mean_absolute_difference_in_changes_between_members_as_percent_of_their_mean_size": 44.4}}}, {"quantity": "the saddle's energy from the gas, in eV", "methods_and_checks": [{"for": ["H₂O"], "about": "Plane-wave PAW DFT on slabs in VASP 6.6.1, with no zero-point terms. A learned potential proposed the structures, r²SCAN+rVV10 converged them, and any other method is a single point on those. Where 17 saddles from the same search were set against experiments, mostly for small molecules on silicon and metals, r²SCAN+rVV10's energy from the gas was off by 0.38 eV on average (70% of their mean size), and too low in 16. Against seven measured activation energies of eliminations from silanes, halodisilanes and germanes in the gas, r²SCAN+rVV10 with zero-point terms was off by 0.18 eV on average (8%), and missed our mark on the changes between like reactions (0.28 eV off, or about 100% of their mean size). On those molecules ωB97M-V (7%) and CCSD(T) (5%) met our marks. The highest step of one atom's removal didn't predict the measured activation energies of eight whole etches of Si and SiO₂, and missed our mark. Three of those, all by halogens or their atoms, had a stage for which no path to a stable product was found, and the other five were off by 0.8 eV on average (about 80%). These checks, and any counts of repeated searches, are from calculations in our DFT code, another code. The quickest 26 of 28 steps that were searched afresh in both codes had the same sort of outcome, though in one a search found only a part of the path. Their r²SCAN+rVV10 barriers and other energies differed by a mean 0.018 eV (under 2%), and by at most 0.05 eV but for two reaction energies (0.13 and 0.28 eV), whose searches probably found different products. The other 2 weren't compared. RPBE has no dispersion term, so can put a state that dispersion binds, as it does a large adsorbed molecule, far too high. The methods' agreement is therefore also counted without it."}, {"for": ["none"], "about": "Plane-wave PAW DFT on slabs in VASP 6.6.1, with no zero-point terms. A learned potential proposed the structures, r²SCAN+rVV10 converged them, and any other method is a single point on those. Where 17 saddles from the same search were set against experiments, mostly for small molecules on silicon and metals, r²SCAN+rVV10's energy from the gas was off by 0.38 eV on average (70% of their mean size), and too low in 16. Against seven measured activation energies of eliminations from silanes, halodisilanes and germanes in the gas, r²SCAN+rVV10 with zero-point terms was off by 0.18 eV on average (8%), and missed our mark on the changes between like reactions (0.28 eV off, or about 100% of their mean size). On those molecules ωB97M-V (7%) and CCSD(T) (5%) met our marks. The highest step of one atom's removal didn't predict the measured activation energies of eight whole etches of Si and SiO₂, and missed our mark. Three of those, all by halogens or their atoms, had a stage for which no path to a stable product was found, and the other five were off by 0.8 eV on average (about 80%). These checks, and any counts of repeated searches, are from calculations in our DFT code, another code. The quickest 26 of 28 steps that were searched afresh in both codes had the same sort of outcome, though in one a search found only a part of the path. Their r²SCAN+rVV10 barriers and other energies differed by a mean 0.018 eV (under 2%), and by at most 0.05 eV but for two reaction energies (0.13 and 0.28 eV), whose searches probably found different products. The other 2 weren't compared. RPBE has no dispersion term, so can put a state that dispersion binds, as it does a large adsorbed molecule, far too high. The methods' agreement is therefore also counted without it. A value “on a cluster” is a hybrid's on the slab, corrected to the named method on a cluster that is cut from it, and so isn't independent of that hybrid's."}], "members": [{"member": "H₂O", "note": "Its own record lists a doubt. The bond may stay as a dative one, so this is an addition across it. A proton is held on the way by the surface's own N, so the surface helps this path as a base or a relay would. The relay gives its proton to a neighbouring NH₂, which delivers it without the relay. In r²SCAN+rVV10 nearly all of the barrier is the molecules' move from the adsorbed complex to the path's start, which wasn't followed. ", "r²SCAN+rVV10": -1.19, "HSE06-D3(BJ)": -0.89, "rev-vdW-DF2": -0.98, "RPBE": -0.11}, {"member": "none", "note": "Its own record lists a doubt. Its saddle is very loose, or another motion's. The bond may stay as a dative one, so this is an addition across it.", "r²SCAN+rVV10": -0.13, "CCSD(T) on a cluster": 0.11, "HSE06-D3(BJ)": 0.01, "rev-vdW-DF2": -0.03, "RPBE": 0.36, "ωB97M-V on a cluster": 0.05}], "agreement": {"margin": 0.03, "all methods but RPBE and CCSD(T) on a cluster and ωB97M-V on a cluster": {"on_each_member's_sign": {"agree": 1, "disagree": 0, "too_close_to_tell": 1}, "on_each_pair's_order": {"agree": 1, "disagree": 0}}, "all methods": {"on_each_member's_sign": {"agree": 1, "disagree": 1}, "on_each_pair's_order": {"agree": 1, "disagree": 0}}, "HSE06-D3(BJ) against r²SCAN+rVV10": {"on_each_member's_sign": {"agree": 1, "disagree": 0, "too_close_to_tell": 1}, "on_each_pair's_order": {"agree": 1, "disagree": 0}, "mean_difference": 0.22, "mean_absolute_difference_as_percent_of_the_mean_size": 33.3, "mean_absolute_difference_in_changes_between_members_as_percent_of_their_mean_size": 15.1}, "rev-vdW-DF2 against r²SCAN+rVV10": {"on_each_member's_sign": {"agree": 1, "disagree": 0, "too_close_to_tell": 1}, "on_each_pair's_order": {"agree": 1, "disagree": 0}, "mean_difference": 0.155, "mean_absolute_difference_as_percent_of_the_mean_size": 23.5, "mean_absolute_difference_in_changes_between_members_as_percent_of_their_mean_size": 10.4}, "RPBE against r²SCAN+rVV10": {"on_each_member's_sign": {"agree": 1, "disagree": 1}, "on_each_pair's_order": {"agree": 1, "disagree": 0}, "mean_difference": 0.785, "mean_absolute_difference_as_percent_of_the_mean_size": 118.9, "mean_absolute_difference_in_changes_between_members_as_percent_of_their_mean_size": 55.7}}}, {"quantity": "the adsorption energy, in eV", "methods_and_checks": [{"for": ["H₂O"], "about": "Plane-wave PAW DFT on slabs in VASP 6.6.1, with no zero-point terms. A learned potential proposed the structures, r²SCAN+rVV10 converged them, and any other method is a single point on those. Where 17 saddles from the same search were set against experiments, mostly for small molecules on silicon and metals, r²SCAN+rVV10's energy from the gas was off by 0.38 eV on average (70% of their mean size), and too low in 16. Against seven measured activation energies of eliminations from silanes, halodisilanes and germanes in the gas, r²SCAN+rVV10 with zero-point terms was off by 0.18 eV on average (8%), and missed our mark on the changes between like reactions (0.28 eV off, or about 100% of their mean size). On those molecules ωB97M-V (7%) and CCSD(T) (5%) met our marks. The highest step of one atom's removal didn't predict the measured activation energies of eight whole etches of Si and SiO₂, and missed our mark. Three of those, all by halogens or their atoms, had a stage for which no path to a stable product was found, and the other five were off by 0.8 eV on average (about 80%). These checks, and any counts of repeated searches, are from calculations in our DFT code, another code. The quickest 26 of 28 steps that were searched afresh in both codes had the same sort of outcome, though in one a search found only a part of the path. Their r²SCAN+rVV10 barriers and other energies differed by a mean 0.018 eV (under 2%), and by at most 0.05 eV but for two reaction energies (0.13 and 0.28 eV), whose searches probably found different products. The other 2 weren't compared. RPBE has no dispersion term, so can put a state that dispersion binds, as it does a large adsorbed molecule, far too high. The methods' agreement is therefore also counted without it."}, {"for": ["none"], "about": "Plane-wave PAW DFT on slabs in VASP 6.6.1, with no zero-point terms. A learned potential proposed the structures, r²SCAN+rVV10 converged them, and any other method is a single point on those. Where 17 saddles from the same search were set against experiments, mostly for small molecules on silicon and metals, r²SCAN+rVV10's energy from the gas was off by 0.38 eV on average (70% of their mean size), and too low in 16. Against seven measured activation energies of eliminations from silanes, halodisilanes and germanes in the gas, r²SCAN+rVV10 with zero-point terms was off by 0.18 eV on average (8%), and missed our mark on the changes between like reactions (0.28 eV off, or about 100% of their mean size). On those molecules ωB97M-V (7%) and CCSD(T) (5%) met our marks. The highest step of one atom's removal didn't predict the measured activation energies of eight whole etches of Si and SiO₂, and missed our mark. Three of those, all by halogens or their atoms, had a stage for which no path to a stable product was found, and the other five were off by 0.8 eV on average (about 80%). These checks, and any counts of repeated searches, are from calculations in our DFT code, another code. The quickest 26 of 28 steps that were searched afresh in both codes had the same sort of outcome, though in one a search found only a part of the path. Their r²SCAN+rVV10 barriers and other energies differed by a mean 0.018 eV (under 2%), and by at most 0.05 eV but for two reaction energies (0.13 and 0.28 eV), whose searches probably found different products. The other 2 weren't compared. RPBE has no dispersion term, so can put a state that dispersion binds, as it does a large adsorbed molecule, far too high. The methods' agreement is therefore also counted without it. A value “on a cluster” is a hybrid's on the slab, corrected to the named method on a cluster that is cut from it, and so isn't independent of that hybrid's."}], "members": [{"member": "H₂O", "note": "Its own record lists a doubt. The bond may stay as a dative one, so this is an addition across it.", "r²SCAN+rVV10": -1.52, "HSE06-D3(BJ)": -1.38, "rev-vdW-DF2": -1.38, "RPBE": -0.66}, {"member": "none", "note": "Its own record lists a doubt. The bond may stay as a dative one, so this is an addition across it.", "r²SCAN+rVV10": -0.79, "CCSD(T) on a cluster": -0.71, "HSE06-D3(BJ)": -0.72, "rev-vdW-DF2": -0.74, "RPBE": -0.45, "ωB97M-V on a cluster": -0.74}], "agreement": {"margin": 0.03, "all methods but RPBE and CCSD(T) on a cluster and ωB97M-V on a cluster": {"on_each_member's_sign": {"agree": 2, "disagree": 0}, "on_each_pair's_order": {"agree": 1, "disagree": 0}}, "all methods": {"on_each_member's_sign": {"agree": 2, "disagree": 0}, "on_each_pair's_order": {"agree": 1, "disagree": 0}}, "HSE06-D3(BJ) against r²SCAN+rVV10": {"on_each_member's_sign": {"agree": 2, "disagree": 0}, "on_each_pair's_order": {"agree": 1, "disagree": 0}, "mean_difference": 0.105, "mean_absolute_difference_as_percent_of_the_mean_size": 9.1, "mean_absolute_difference_in_changes_between_members_as_percent_of_their_mean_size": 9.6}, "rev-vdW-DF2 against r²SCAN+rVV10": {"on_each_member's_sign": {"agree": 2, "disagree": 0}, "on_each_pair's_order": {"agree": 1, "disagree": 0}, "mean_difference": 0.095, "mean_absolute_difference_as_percent_of_the_mean_size": 8.2, "mean_absolute_difference_in_changes_between_members_as_percent_of_their_mean_size": 12.3}, "RPBE against r²SCAN+rVV10": {"on_each_member's_sign": {"agree": 2, "disagree": 0}, "on_each_pair's_order": {"agree": 1, "disagree": 0}, "mean_difference": 0.6, "mean_absolute_difference_as_percent_of_the_mean_size": 51.9, "mean_absolute_difference_in_changes_between_members_as_percent_of_their_mean_size": 71.2}}}, {"quantity": "the reaction energy, in eV", "methods_and_checks": [{"for": ["H₂O"], "about": "Plane-wave PAW DFT on slabs in VASP 6.6.1, with no zero-point terms. A learned potential proposed the structures, r²SCAN+rVV10 converged them, and any other method is a single point on those. Where 17 saddles from the same search were set against experiments, mostly for small molecules on silicon and metals, r²SCAN+rVV10's energy from the gas was off by 0.38 eV on average (70% of their mean size), and too low in 16. Against seven measured activation energies of eliminations from silanes, halodisilanes and germanes in the gas, r²SCAN+rVV10 with zero-point terms was off by 0.18 eV on average (8%), and missed our mark on the changes between like reactions (0.28 eV off, or about 100% of their mean size). On those molecules ωB97M-V (7%) and CCSD(T) (5%) met our marks. The highest step of one atom's removal didn't predict the measured activation energies of eight whole etches of Si and SiO₂, and missed our mark. Three of those, all by halogens or their atoms, had a stage for which no path to a stable product was found, and the other five were off by 0.8 eV on average (about 80%). These checks, and any counts of repeated searches, are from calculations in our DFT code, another code. The quickest 26 of 28 steps that were searched afresh in both codes had the same sort of outcome, though in one a search found only a part of the path. Their r²SCAN+rVV10 barriers and other energies differed by a mean 0.018 eV (under 2%), and by at most 0.05 eV but for two reaction energies (0.13 and 0.28 eV), whose searches probably found different products. The other 2 weren't compared. RPBE has no dispersion term, so can put a state that dispersion binds, as it does a large adsorbed molecule, far too high. The methods' agreement is therefore also counted without it. A relay comes back unchanged, so it can't change this energy. Any differences here only show which forms of the surface and the product each case's search found."}, {"for": ["none"], "about": "Plane-wave PAW DFT on slabs in VASP 6.6.1, with no zero-point terms. A learned potential proposed the structures, r²SCAN+rVV10 converged them, and any other method is a single point on those. Where 17 saddles from the same search were set against experiments, mostly for small molecules on silicon and metals, r²SCAN+rVV10's energy from the gas was off by 0.38 eV on average (70% of their mean size), and too low in 16. Against seven measured activation energies of eliminations from silanes, halodisilanes and germanes in the gas, r²SCAN+rVV10 with zero-point terms was off by 0.18 eV on average (8%), and missed our mark on the changes between like reactions (0.28 eV off, or about 100% of their mean size). On those molecules ωB97M-V (7%) and CCSD(T) (5%) met our marks. The highest step of one atom's removal didn't predict the measured activation energies of eight whole etches of Si and SiO₂, and missed our mark. Three of those, all by halogens or their atoms, had a stage for which no path to a stable product was found, and the other five were off by 0.8 eV on average (about 80%). These checks, and any counts of repeated searches, are from calculations in our DFT code, another code. The quickest 26 of 28 steps that were searched afresh in both codes had the same sort of outcome, though in one a search found only a part of the path. Their r²SCAN+rVV10 barriers and other energies differed by a mean 0.018 eV (under 2%), and by at most 0.05 eV but for two reaction energies (0.13 and 0.28 eV), whose searches probably found different products. The other 2 weren't compared. RPBE has no dispersion term, so can put a state that dispersion binds, as it does a large adsorbed molecule, far too high. The methods' agreement is therefore also counted without it. A value “on a cluster” is a hybrid's on the slab, corrected to the named method on a cluster that is cut from it, and so isn't independent of that hybrid's. A relay comes back unchanged, so it can't change this energy. Any differences here only show which forms of the surface and the product each case's search found."}], "members": [{"member": "H₂O", "note": "Its own record lists a doubt. The bond may stay as a dative one, so this is an addition across it.", "r²SCAN+rVV10": -1.28, "HSE06-D3(BJ)": -1.05, "rev-vdW-DF2": -1.1, "RPBE": -0.61}, {"member": "none", "note": "Its own record lists a doubt. The bond may stay as a dative one, so this is an addition across it.", "r²SCAN+rVV10": -1.29, "CCSD(T) on a cluster": -1.02, "HSE06-D3(BJ)": -1.06, "rev-vdW-DF2": -1.11, "RPBE": -0.61, "ωB97M-V on a cluster": -1.13}], "agreement": {"margin": 0.03, "all methods but RPBE and CCSD(T) on a cluster and ωB97M-V on a cluster": {"on_each_member's_sign": {"agree": 2, "disagree": 0}, "on_each_pair's_order": {"agree": 0, "disagree": 0, "too_close_to_tell": 1}}, "all methods": {"on_each_member's_sign": {"agree": 2, "disagree": 0}, "on_each_pair's_order": {"agree": 0, "disagree": 0, "too_close_to_tell": 1}}, "HSE06-D3(BJ) against r²SCAN+rVV10": {"on_each_member's_sign": {"agree": 2, "disagree": 0}, "on_each_pair's_order": {"agree": 0, "disagree": 0, "too_close_to_tell": 1}, "mean_difference": 0.23, "mean_absolute_difference_as_percent_of_the_mean_size": 17.9, "mean_absolute_difference_in_changes_between_members_as_percent_of_their_mean_size": null}, "rev-vdW-DF2 against r²SCAN+rVV10": {"on_each_member's_sign": {"agree": 2, "disagree": 0}, "on_each_pair's_order": {"agree": 0, "disagree": 0, "too_close_to_tell": 1}, "mean_difference": 0.18, "mean_absolute_difference_as_percent_of_the_mean_size": 14.0, "mean_absolute_difference_in_changes_between_members_as_percent_of_their_mean_size": null}, "RPBE against r²SCAN+rVV10": {"on_each_member's_sign": {"agree": 2, "disagree": 0}, "on_each_pair's_order": {"agree": 0, "disagree": 0, "too_close_to_tell": 1}, "mean_difference": 0.675, "mean_absolute_difference_as_percent_of_the_mean_size": 52.5, "mean_absolute_difference_in_changes_between_members_as_percent_of_their_mean_size": null}}}]}